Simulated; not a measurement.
{"material": "PbSnO₃/K₀.₅Ag₀.₅TaO₃ on PbSnO₃(001)", "family": "junctions of perovskite oxides", "design": {"substrate": "PbSnO3", "face": "001", "first": "PbSnO3", "second": "K0.5Ag0.5TaO3"}, "junction": "PbSnO₃/K₀.₅Ag₀.₅TaO₃ on PbSnO₃(001)", "structure": "perovskite", "substrate": "PbSnO₃", "face": "(001)", "method": {"program": "dft", "version": "0.2.0 for most permittivities and relaxations of superlattices", "settings": "PAW at 520 eV. Each layer is relaxed in r²SCAN as a strained bulk crystal. Its band edges are those of a dielectric-dependent hybrid, which is PBE0 with its share of exact exchange set once to the inverse of the layer's electronic permittivity in r²SCAN. r²SCAN adds the shifts from a finer k-mesh and from spin–orbit coupling. The potentials at the atoms of an r²SCAN superlattice line up the two layers, whose middles are held while the interfaces relax, and the barriers are the mean of its two interfaces'."}, "check_against_measurements": {"summary": "The barrier for holes was compared with five measured junctions (Schafranek et al., 2011; Treske et al., 2015; Baniecki et al., 2017; Kim et al., 2019; Hoffmann et al., 2026), which are too few for a verdict. Two of the five are photoemission values that their authors think 0.3 and 0.4 eV too small, and two more junctions were left out since laboratories disagree. Its mean error was 0.58 eV in a value, more than the measured values' mean size of 0.34 eV, and 0.43 eV in a change between two junctions, which beats predicting no change (0.73 eV) only through one of the five. Two barriers calculated as 1.1 eV were measured as 0.16 and 0.30 eV, and one calculated as −0.54 eV as 0.15 eV. HSE06, which hadn't been chosen beforehand, did better on the same five, with 0.37 eV in a value and 0.16 eV in a change. The barrier for electrons did worse than predicting no change, with a mean error of 1.2 eV on six junctions, whose values were derived from valence offsets and gaps, or from tunnelling fits that their authors call underestimates (Kim et al., 2017 and 2019; Cho et al., 2021). Alloys and the gaps are unchecked.", "properties": {"barrier for holes": {"bar": "missed, with too few cases, an error in a change of 0.43 eV, against a bar of 0.35 and 0.73 for predicting no change, and an error in a value of 0.58 eV, against a bar of 0.17", "least_change_taken_as_resolved": "0.75 eV"}}, "failed": {"barrier for electrons": "an error in a change of 0.83 eV, against a bar of 0.13 and 0.27 for predicting no change"}}, "warnings": "An alloy is one small ordered cell, the interfaces are undoped, and the atoms don't vibrate. Whether a layer could be grown, or would relax its strain, separate or take another structure, is untested. Each bulk layer keeps a centre of inversion, so a ferroelectric is calculated unpolarised. The superlattice's free planes can polarise. In five junctions with a titanate, barring their moves in the plane changed the r²SCAN line-up by up to 0.05 eV. Relaxed in the DFT code's r²SCAN, eleven alloys' lattice constants lay from 0.1% below to 0.8% above the interpolated ones, so an alloy's strains can be out by that much. Two B cations in equal amounts are in rock-salt order, whose gap may be far from a random alloy's. The layers share an AO plane at one interface and a BO₂ plane at the other, and the barriers are the mean of the two. Those planes leave no charge even where the cations' valences differ, so any electron gas is left out.", "definitions": "The barrier for electrons is the second layer's conduction edge less the first's, and that for holes is the first's valence edge less the second's. Of the four methods, the last is the result, and the only one that the check against measurements speaks of. The substrate only sets the lattice in the plane. Strain is positive under tension, against a lattice that in an alloy is interpolated linearly between calculated ones.", "barriers_from_the_first_layer_into_the_second_eV": {"r²SCAN": {"electrons": 0.037, "holes": 0.282}, "HSE06": {"electrons": 0.174, "holes": 0.41}, "dielectric-dependent hybrid": {"electrons": 0.226, "holes": 0.411}, "that hybrid with spin–orbit coupling": {"electrons": 0.114, "holes": 0.392}}, "calculated_alignment": "straddling (type I)", "layers": [{"material": "PbSnO₃", "is_an_ordered_model_of_an_alloy": false, "strains_along_the_cell_vectors_in_the_plane_percent": [0.0, 0.0], "principal_strains_in_the_plane_percent": [0.0, 0.0], "strain_along_the_growth_percent": -0.24, "mean_bonds_A": {"Sn–O": 2.066}, "mean_B_O_B_angles_degrees": {"in the plane": 160.4, "across the plane": 159.3}, "electronic_permittivity_r2scan": 5.58, "share_of_exact_exchange": 0.179, "orbitals_of_the_edges_r2scan": {"valence": {"O 2p": 0.794, "Pb 6s": 0.194, "Pb 6p": 0.005}, "conduction": {"O 2s": 0.125, "O 2p": 0.263, "Sn 5s": 0.56, "Pb 6s": 0.045, "Pb 6p": 0.006}}, "gap_eV": {"r²SCAN": 2.191, "HSE06": 2.878, "dielectric-dependent hybrid": 3.022, "that hybrid with spin–orbit coupling": 3.003}, "structure_before_relaxing_A": {"symbols": ["O", "O", "O", "O", "O", "O", "O", "O", "O", "O", "O", "O", "Sn", "Sn", "Sn", "Sn", "Pb", "Pb", "Pb", "Pb"], "cell": [[5.759, 0.0, 0.0], [0.0, 5.759, 0.0], [0.0, 0.0, 8.144]], "positions": [[1.295775, 1.583725, -0.203611], [4.175275, 1.295775, 0.203611], [1.583725, 4.463225, -0.203611], [4.463225, 4.175275, 0.203611], [0.287934, 0.0, 2.036], [2.591566, 2.8795, 2.036], [1.295775, 1.583725, 4.275611], [4.175275, 1.295775, 3.868389], [1.583725, 4.463225, 4.275611], [4.463225, 4.175275, 3.868389], [-0.287934, 0.0, 6.108], [3.167434, 2.8795, 6.108], [0.0, 0.0, 0.0], [2.8795, 2.8795, 0.0], [0.0, 0.0, 4.072], [2.8795, 2.8795, 4.072], [2.8795, 0.0, 2.036], [0.0, 2.8795, 2.036], [2.8795, 0.0, 6.108], [0.0, 2.8795, 6.108]]}, "structure_after_relaxing_A": {"symbols": ["O", "O", "O", "O", "O", "O", "O", "O", "O", "O", "O", "O", "Sn", "Sn", "Sn", "Sn", "Pb", "Pb", "Pb", "Pb"], "cell": [[5.759, 0.0, 0.0], [0.0, 5.759, 0.0], [0.0, 0.0, 8.124748]], "positions": [[1.300225, 1.57681, 7.831419], [4.179725, 1.30269, 0.293329], [1.579275, 4.45631, 7.831419], [4.458775, 4.18219, 0.293329], [0.369822, 0.029134, 2.031187], [2.509678, 2.908634, 2.031187], [1.300225, 1.57681, 4.355703], [4.179725, 1.30269, 3.769045], [1.579275, 4.45631, 4.355703], [4.458775, 4.18219, 3.769045], [5.389178, -0.029134, 6.093561], [3.249322, 2.850366, 6.093561], [0.0, -0.0, 0.0], [2.8795, 2.8795, 0.0], [0.0, -0.0, 4.062374], [2.8795, 2.8795, 4.062374], [2.92934, -0.06949, 2.031187], [-0.04984, 2.81001, 2.031187], [2.82966, 0.06949, 6.093561], [0.04984, 2.94899, 6.093561]]}}, {"material": "K₀.₅Ag₀.₅TaO₃", "is_an_ordered_model_of_an_alloy": true, "strains_along_the_cell_vectors_in_the_plane_percent": [2.88, 2.88], "principal_strains_in_the_plane_percent": [2.88, 2.88], "strain_along_the_growth_percent": -0.56, "mean_bonds_A": {"Ta–O": 2.013}, "mean_B_O_B_angles_degrees": {"in the plane": 179.9, "across the plane": 179.9}, "electronic_permittivity_r2scan": 5.39, "share_of_exact_exchange": 0.186, "orbitals_of_the_edges_r2scan": {"valence": {"O 2p": 0.887, "Ag 4d": 0.112}, "conduction": {"Ta 5d": 0.979, "Ag 4d": 0.02}}, "gap_eV": {"r²SCAN": 2.51, "HSE06": 3.461, "dielectric-dependent hybrid": 3.659, "that hybrid with spin–orbit coupling": 3.509}, "structure_before_relaxing_A": {"symbols": ["O", "O", "O", "O", "O", "O", "O", "O", "O", "O", "O", "O", "Ta", "Ta", "Ta", "Ta", "K", "Ag", "K", "Ag"], "cell": [[5.759, 0.0, 0.0], [0.0, 5.759, 0.0], [0.0, 0.0, 7.78345]], "positions": [[1.295775, 1.583725, -0.194581], [4.175275, 1.295775, 0.194581], [1.583725, 4.463225, -0.194581], [4.463225, 4.175275, 0.194581], [0.287958, 0.0, 1.945862], [2.591542, 2.8795, 1.945862], [1.295775, 1.583725, 4.086305], [4.175275, 1.295775, 3.697144], [1.583725, 4.463225, 4.086305], [4.463225, 4.175275, 3.697144], [-0.287958, 0.0, 5.837587], [3.167458, 2.8795, 5.837587], [0.0, 0.0, 0.0], [2.8795, 2.8795, 0.0], [0.0, 0.0, 3.891725], [2.8795, 2.8795, 3.891725], [2.8795, 0.0, 1.945862], [0.0, 2.8795, 1.945862], [2.8795, 0.0, 5.837587], [0.0, 2.8795, 5.837587]]}, "structure_after_relaxing_A": {"symbols": ["O", "O", "O", "O", "O", "O", "O", "O", "O", "O", "O", "O", "Ta", "Ta", "Ta", "Ta", "K", "Ag", "K", "Ag"], "cell": [[5.759, 0.0, 0.0], [0.0, 5.759, 0.0], [0.0, 0.0, 7.872428]], "positions": [[1.438437, 1.441072, 7.870634], [4.320534, 1.441036, 0.001199], [1.438466, 4.317964, 7.871229], [4.320563, 4.317928, 0.001795], [0.001962, 0.000525, 1.968107], [2.876959, 2.87911, 1.968107], [1.438437, 1.441072, 3.938009], [4.320534, 1.441036, 3.935015], [1.438466, 4.317964, 3.937413], [4.320563, 4.317928, 3.934419], [5.757038, -0.000525, 5.904321], [2.882041, 2.87989, 5.904321], [-0.0, 0.0, 0.0], [2.8795, 2.8795, 0.0], [-0.0, 0.0, 3.936214], [2.8795, 2.8795, 3.936214], [2.879256, 3.9e-05, 1.968107], [-0.001104, 2.879704, 1.968107], [2.879744, -3.9e-05, 5.904321], [0.001104, 2.879296, 5.904321]]}}], "superlattice": {"thicknesses_A": {"K₀.₅Ag₀.₅TaO₃": 21.6, "PbSnO₃": 26.4}, "atoms_held": [1, 3, 6, 8, 11, 14, 17, 20, 23, 26, 29, 31, 34, 36, 39, 42, 45, 48, 51, 53, 56, 59, 63, 66, 70, 73, 76, 79, 82, 85, 89, 92, 95, 98, 102, 105, 108, 111, 115, 118], "structure_before_relaxing_A": {"symbols": ["O", "O", "O", "O", "O", "O", "O", "O", "O", "O", "O", "O", "O", "O", "O", "O", "O", "O", "O", "O", "O", "O", "O", "O", "O", "O", "O", "O", "O", "O", "O", "O", "O", "Ta", "Ta", "Ta", "Ta", "Ta", "Ta", "Ta", "Ta", "Ta", "Ta", "Ta", "K", "K", "K", "Ag", "Ag", "Ag", "K", "K", "Ag", "Ag", "Ag", "O", "O", "O", "O", "O", "O", "O", "O", "O", "O", "O", "O", "O", "O", "O", "O", "O", "O", "O", "O", "O", "O", "O", "O", "O", "O", "O", "O", "O", "O", "O", "O", "O", "O", "O", "O", "O", "O", "O", "Sn", "Sn", "Sn", "Sn", "Sn", "Sn", "Sn", "Sn", "Sn", "Sn", "Sn", "Sn", "Sn", "Pb", "Pb", "Pb", "Pb", "Pb", "Pb", "Pb", "Pb", "Pb", "Pb", "Pb", "Pb", "Pb"], "cell": [[5.759, 0.0, 0.0], [0.0, 5.759, 0.0], [0.0, 0.0, 48.054608]], "positions": [[1.438437, 1.441072, 48.052814], [1.438437, 1.441072, 7.870634], [1.438437, 1.441072, 15.743062], [4.320534, 1.441036, 7.873627], [4.320534, 1.441036, 15.746055], [1.438466, 4.317964, 48.053409], [1.438466, 4.317964, 7.871229], [1.438466, 4.317964, 15.743657], [4.320563, 4.317928, 7.874223], [4.320563, 4.317928, 15.746651], [0.001962, 0.000525, 1.968107], [0.001962, 0.000525, 9.840535], [0.001962, 0.000525, 17.712963], [2.876959, 2.87911, 1.968107], [2.876959, 2.87911, 9.840535], [2.876959, 2.87911, 17.712963], [1.438437, 1.441072, 3.938009], [1.438437, 1.441072, 11.810437], [1.438437, 1.441072, 19.682865], [4.320534, 1.441036, 3.935015], [4.320534, 1.441036, 11.807443], [4.320534, 1.441036, 19.679871], [1.438466, 4.317964, 3.937413], [1.438466, 4.317964, 11.809841], [1.438466, 4.317964, 19.682269], [4.320563, 4.317928, 3.934419], [4.320563, 4.317928, 11.806847], [4.320563, 4.317928, 19.679275], [5.757038, 5.758475, 5.904321], [5.757038, 5.758475, 13.776749], [2.882041, 2.87989, 5.904321], [2.882041, 2.87989, 13.776749], [2.882041, 2.87989, 21.649177], [0.0, 0.0, -0.0], [0.0, 0.0, 7.872428], [0.0, 0.0, 15.744856], [2.8795, 2.8795, 7.872428], [2.8795, 2.8795, 15.744856], [0.0, 0.0, 3.936214], [0.0, 0.0, 11.808642], [0.0, 0.0, 19.68107], [2.8795, 2.8795, 3.936214], [2.8795, 2.8795, 11.808642], [2.8795, 2.8795, 19.68107], [2.879256, 3.9e-05, 1.968107], [2.879256, 3.9e-05, 9.840535], [2.879256, 3.9e-05, 17.712963], [5.757896, 2.879704, 1.968107], [5.757896, 2.879704, 9.840535], [5.757896, 2.879704, 17.712963], [2.879744, 5.758961, 5.904321], [2.879744, 5.758961, 13.776749], [0.001104, 2.879296, 5.904321], [0.001104, 2.879296, 13.776749], [0.001104, 2.879296, 21.649177], [1.300225, 1.57681, 23.387035], [1.300225, 1.57681, 31.511783], [1.300225, 1.57681, 39.636531], [4.179725, 1.30269, 23.973693], [4.179725, 1.30269, 32.098441], [4.179725, 1.30269, 40.223189], [4.179725, 1.30269, 0.293329], [1.579275, 4.45631, 23.387035], [1.579275, 4.45631, 31.511783], [1.579275, 4.45631, 39.636531], [4.458775, 4.18219, 23.973693], [4.458775, 4.18219, 32.098441], [4.458775, 4.18219, 40.223189], [4.458775, 4.18219, 0.293329], [0.369822, 0.029134, 25.711551], [0.369822, 0.029134, 33.836299], [0.369822, 0.029134, 41.961047], [2.509678, 2.908634, 25.711551], [2.509678, 2.908634, 33.836299], [2.509678, 2.908634, 41.961047], [1.300225, 1.57681, 28.036067], [1.300225, 1.57681, 36.160815], [1.300225, 1.57681, 44.285563], [4.179725, 1.30269, 27.449409], [4.179725, 1.30269, 35.574157], [4.179725, 1.30269, 43.698905], [1.579275, 4.45631, 28.036067], [1.579275, 4.45631, 36.160815], [1.579275, 4.45631, 44.285563], [4.458775, 4.18219, 27.449409], [4.458775, 4.18219, 35.574157], [4.458775, 4.18219, 43.698905], [5.389178, 5.729866, 21.649177], [5.389178, 5.729866, 29.773925], [5.389178, 5.729866, 37.898673], [5.389178, 5.729866, 46.023421], [3.249322, 2.850366, 29.773925], [3.249322, 2.850366, 37.898673], [3.249322, 2.850366, 46.023421], [0.0, 0.0, 23.680364], [0.0, 0.0, 31.805112], [0.0, 0.0, 39.92986], [2.8795, 2.8795, 23.680364], [2.8795, 2.8795, 31.805112], [2.8795, 2.8795, 39.92986], [2.8795, 2.8795, 0.0], [0.0, 0.0, 27.742738], [0.0, 0.0, 35.867486], [0.0, 0.0, 43.992234], [2.8795, 2.8795, 27.742738], [2.8795, 2.8795, 35.867486], [2.8795, 2.8795, 43.992234], [2.92934, 5.68951, 25.711551], [2.92934, 5.68951, 33.836299], [2.92934, 5.68951, 41.961047], [5.70916, 2.81001, 25.711551], [5.70916, 2.81001, 33.836299], [5.70916, 2.81001, 41.961047], [2.82966, 0.06949, 21.649177], [2.82966, 0.06949, 29.773925], [2.82966, 0.06949, 37.898673], [2.82966, 0.06949, 46.023421], [0.04984, 2.94899, 29.773925], [0.04984, 2.94899, 37.898673], [0.04984, 2.94899, 46.023421]]}, "structure_after_relaxing_A": {"symbols": ["O", "O", "O", "O", "O", "O", "O", "O", "O", "O", "O", "O", "O", "O", "O", "O", "O", "O", "O", "O", "O", "O", "O", "O", "O", "O", "O", "O", "O", "O", "O", "O", "O", "Ta", "Ta", "Ta", "Ta", "Ta", "Ta", "Ta", "Ta", "Ta", "Ta", "Ta", "K", "K", "K", "Ag", "Ag", "Ag", "K", "K", "Ag", "Ag", "Ag", "O", "O", "O", "O", "O", "O", "O", "O", "O", "O", "O", "O", "O", "O", "O", "O", "O", "O", "O", "O", "O", "O", "O", "O", "O", "O", "O", "O", "O", "O", "O", "O", "O", "O", "O", "O", "O", "O", "O", "Sn", "Sn", "Sn", "Sn", "Sn", "Sn", "Sn", "Sn", "Sn", "Sn", "Sn", "Sn", "Sn", "Pb", "Pb", "Pb", "Pb", "Pb", "Pb", "Pb", "Pb", "Pb", "Pb", "Pb", "Pb", "Pb"], "cell": [[5.759, 0.0, 0.0], [0.0, 5.759, 0.0], [0.0, 0.0, 48.054608]], "positions": [[1.402858, 1.427973, 47.825772], [1.438437, 1.441072, 7.870634], [1.429211, 1.42401, 15.701299], [4.320534, 1.441036, 7.873627], [4.311125, 1.453549, 15.763488], [1.506027, 4.420285, 47.835871], [1.438466, 4.317964, 7.871229], [1.428948, 4.336702, 15.724507], [4.320563, 4.317928, 7.874223], [4.310491, 4.300006, 15.781748], [0.118091, 0.037059, 1.96478], [0.001962, 0.000525, 9.840535], [0.05492, 0.030584, 17.716066], [2.657198, 2.864489, 2.013539], [2.876959, 2.87911, 9.840535], [2.729692, 2.845791, 17.702398], [1.425088, 1.428896, 4.022453], [1.438437, 1.441072, 11.810437], [1.435954, 1.41182, 19.801667], [4.311124, 1.454171, 3.894132], [4.320534, 1.441036, 11.807443], [4.308457, 1.425023, 19.605732], [1.43021, 4.354519, 3.998692], [1.438466, 4.317964, 11.809841], [1.470132, 4.348825, 19.729806], [4.319466, 4.303605, 3.877475], [4.320563, 4.317928, 11.806847], [4.343358, 4.283523, 19.510746], [5.709121, 5.7549, 5.91401], [5.757038, 5.758475, 13.776749], [2.883878, 2.887711, 5.901402], [2.882041, 2.87989, 13.776749], [3.104107, 2.942413, 21.611089], [-0.023816, 0.024111, 0.02323], [0.0, 0.0, 7.872428], [0.15455, 0.004402, 15.74207], [2.8795, 2.8795, 7.872428], [3.037302, 2.876748, 15.74564], [0.15852, 0.010173, 3.956252], [0.0, 0.0, 11.808642], [0.144085, -0.002197, 19.680746], [3.038538, 2.879734, 3.923412], [2.8795, 2.8795, 11.808642], [3.066771, 2.890731, 19.661016], [2.915148, -0.004106, 1.971512], [2.879256, 3.9e-05, 9.840535], [2.954836, 0.003165, 17.693173], [5.842439, 2.923095, 2.021938], [5.757896, 2.879704, 9.840535], [5.923331, 2.888104, 17.696036], [2.929878, 5.759439, 5.91491], [2.879744, 5.758961, 13.776749], [0.098649, 2.884375, 5.941121], [0.001104, 2.879296, 13.776749], [0.045266, 2.934503, 21.680607], [1.21064, 1.66624, 23.34375], [1.300225, 1.57681, 31.511783], [1.287597, 1.58622, 39.649522], [4.055528, 1.186867, 23.777204], [4.179725, 1.30269, 32.098441], [4.162925, 1.283001, 40.218691], [4.339109, 1.373302, 0.053713], [1.718376, 4.600716, 23.525612], [1.579275, 4.45631, 31.511783], [1.595495, 4.468469, 39.656856], [4.49469, 4.145389, 23.941699], [4.458775, 4.18219, 32.098441], [4.480024, 4.157722, 40.220973], [4.471183, 4.257258, 0.133597], [0.338997, 0.095636, 25.688404], [0.369822, 0.029134, 33.836299], [0.360571, 0.020882, 41.965321], [2.527479, 2.89617, 25.692513], [2.509678, 2.908634, 33.836299], [2.525737, 2.897108, 41.968572], [1.290688, 1.592187, 28.017884], [1.300225, 1.57681, 36.160815], [1.295354, 1.572273, 44.290259], [4.17748, 1.295997, 27.475572], [4.179725, 1.30269, 35.574157], [4.156203, 1.263319, 43.762013], [1.602118, 4.473264, 27.981742], [1.579275, 4.45631, 36.160815], [1.623083, 4.488245, 44.242264], [4.493306, 4.155716, 27.448859], [4.458775, 4.18219, 35.574157], [4.506597, 4.128139, 43.759635], [5.513632, 5.621054, 21.608313], [5.399553, 5.705776, 29.769541], [5.389178, 5.729866, 37.898673], [5.537465, 5.666703, 46.05351], [3.244974, 2.862724, 29.771534], [3.249322, 2.850366, 37.898673], [3.213483, 2.924396, 46.030099], [0.01567, -0.002858, 23.648618], [0.0, 0.0, 31.805112], [-0.005451, -0.002467, 39.931269], [2.863609, 2.882642, 23.65152], [2.8795, 2.8795, 31.805112], [2.883512, 2.875277, 39.931674], [2.893746, 2.886053, 0.010668], [-0.004882, 0.004863, 27.732727], [0.0, 0.0, 35.867486], [0.000944, -0.004405, 43.99957], [2.8929, 2.871446, 27.735622], [2.8795, 2.8795, 35.867486], [2.870169, 2.864351, 44.00334], [2.896152, 5.629978, 25.674427], [2.92934, 5.68951, 33.836299], [2.901443, 5.68199, 41.978697], [5.745849, 2.79053, 25.690685], [5.70916, 2.81001, 33.836299], [5.716409, 2.810043, 41.972658], [2.937945, 0.06059, 21.763871], [2.830658, 0.069737, 29.760328], [2.82966, 0.06949, 37.898673], [2.774534, 0.013271, 46.037622], [0.041964, 2.963646, 29.760339], [0.04984, 2.94899, 37.898673], [-0.037649, 2.987692, 46.092169]]}}, "run_times": ["r²SCAN relaxation of a strained layer in the DFT code, 4 runs (20 atoms): 29 to 63 s each on 16 vCPUs (AMD EPYC).", "r²SCAN bands and permittivity of a strained layer in the DFT code, 2 runs (20 atoms): 135 to 144 s each on 16 vCPUs (AMD EPYC, Intel Xeon).", "r²SCAN, HSE06, dielectric-dependent hybrid and spin–orbit levels of a strained layer in the DFT code, 2 runs (20 atoms): 162 to 244 s each on 16 vCPUs (AMD EPYC, Intel Xeon).", "r²SCAN relaxation of the superlattice (120 atoms): 321 s on 16 vCPUs (Intel Xeon)."]}